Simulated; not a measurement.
{"formula": "BiFe2OsO8", "space_group": "Cmmm", "property": "plasma frequency and Fermi velocity", "method": {"name": "r²SCAN+U (U = 2.5 eV on Fe)", "program": "The DFT code and BoltzTraP2 26.3.1", "known_error": "In our tests on 28 metals, its plasma frequencies missed the measured ones by 13% in the median and were mostly too high, most of all in the magnets Fe and FeSn, at 1.7 and 2.6 times the measured."}, "notes": ["BoltzTraP2 interpolated the bands from 2316 irreducible k-points. The sums over the Fermi surface are at 300 K, without spin–orbit coupling. The plasma frequency is Drude's, unscreened. All electrons are taken to have one mean free path λ, which isn't calculated. Correlations that make electrons heavier are left out.", "These figures depend on the U, and this method can leave a real Mott insulator metallic.", "These are the figures of the magnetic order that is given, and can change much with that order.", "The remaining notes are on the crystal's structure and ground state.", "The magnetic orders were compared without spin–orbit coupling, which is strong on Os, and can change which is lowest.", "r²SCAN+U can choose the wrong magnetic order, or give one to a crystal that really has none."], "caution": "Some of these results are doubtful; see the notes after them.", "structure": {"cell": {"a": 6.545, "b": 6.586, "c": 6.39}, "sites": [["Bi", "2a", 0, 0, 0], ["Fe", "4l", 0, 0.5, 0.2532], ["Os", "2d", 0, 0, 0.5], ["O", "4g", 0.3211, 0, 0], ["O", "4h", 0.2878, 0, 0.5], ["O", "8n", 0, 0.198, 0.2754]], "relaxed_in": "r²SCAN+U (U = 2.5 eV on Fe)", "starting_structure": "a calculated one from the Alexandria database"}, "values": {"plasma_frequency_eV": 0.61, "rms_fermi_velocity_1e5_m_per_s": 1.03, "resistivity_times_mean_free_path_1e-16_ohm_m2": 153, "lowest_plasma_frequency_eV": 0.23, "highest_plasma_frequency_eV": 0.8, "resistivity_times_mean_free_path_along_best_axis_1e-16_ohm_m2": 94.1, "resistivity_times_mean_free_path_along_worst_axis_1e-16_ohm_m2": 917}, "ground_state": {"method": "r²SCAN+U", "program": "dft", "energy_above_hull_meV_per_atom": 66, "magnetic_order": "antiferromagnetic"}, "notes_on_the_results": {"notes": ["The plasma frequency is 0.80 eV along b, 0.64 along a and 0.23 along c, with a root mean square of 0.61. On their own k-mesh, these sums have 0.15 states per eV and atom at the Fermi level.", "The resistivity times λ is 94.1 × 10⁻¹⁶ Ω m² along b, 126 along a and 917 along c, with a harmonic mean of 153.", "In this method it has few carriers, whose number rests on a slight overlap of the bands, so these figures are only rough.", "The remaining notes are on the crystal's structure and ground state.", "The crystal comes out as a metal with its U, which suits insulators: a U favours moments, and an order of charges or orbitals that would open a gap can be missed."]}, "run_times": {"this_property": ["r²SCAN+U single point with band energies, 14 runs (24 atoms, 324 k-points, spin-polarised): from 47 s (bands at 62 k-points) to 2.3 min (bands at 463 k-points) on 16 vCPUs (Intel Xeon), summing to 22 min.", "BoltzTraP2, band interpolation and Boltzmann transport, 5 runs (24 atoms, 8 bands): from 2 s (146 irreducible k-points) to 28 s (2,316 irreducible k-points) on 4 vCPUs (AMD EPYC), summing to 43 s.", "Together these used 5.8 vCPU-hours."]}}